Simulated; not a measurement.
{"formula": "Ba3SrZn2", "space_group": "P4mm", "property": "magnetic ground state among collinear orders", "method": {"name": "r²SCAN+rVV10", "program": "dft", "known_error": "On metals with no moment on V to Ni or in an f shell in our tests, it told rightly whether a magnet has a net moment or is an antiferromagnet in 4 of 7, gave moments to 7 of 18 that have no magnetic order, and made weak magnets' moments several times too large. Its competing phases and elements may have used any of our builds. Put on one zero, their energies agreed within 0.13 meV per atom in nine of ten, but about one magnetic run in fifty ended in another state."}, "notes": ["The moments are spins alone, and a site's is that within a sphere whose radius is about 0.4 of its atom's shortest bond.", "A label such as Zn2 counts that element's sites, in the structure's order."], "caution": "Some of these results are doubtful; see the notes after them.", "structure": {"cell": {"a": 4.066, "c": 14.908}, "sites": [["Ba", "1a", 0, 0, 0], ["Ba", "1a", 0, 0, 0.256], ["Ba", "1b", 0.5, 0.5, 0.5094], ["Sr", "1b", 0.5, 0.5, 0.7606], ["Zn", "1a", 0, 0, 0.6419], ["Zn", "1b", 0.5, 0.5, 0.1293]], "relaxed_in": "r²SCAN+rVV10", "starting_structure": "a calculated one from the Open Quantum Materials Database"}, "values": {"magnetic_order": "antiferromagnetic", "kind_of_order_is_decided_in_this_method": false, "net_moment_μB_per_formula_unit": 0.0, "site_moments_μB": {"Zn2": [0.08, -0.08]}, "list_of_orders": [{"order": "the ground state's order", "energy_meV_per_magnetic_atom": -16.1}, {"order": "parallel spins", "energy_meV_per_magnetic_atom": -9.3}, {"order": "no moments", "energy_meV_per_magnetic_atom": 0}]}, "ground_state": {"method": "r²SCAN+rVV10", "program": "dft", "energy_above_hull_meV_per_atom": 3}, "notes_on_the_results": {"notes": ["By their coarse meshes of k-points, the list's energies can be several meV off.", "The magnetic order is undecided, since the lowest states are too close to rank with confidence. The values are for one of them. Spins are parallel out to 14.66 Å, and opposed in all of the Zn2–Zn2 pairs at 14.91 Å and in all at 15.45 Å. The spins form alternating (001) layers, 14.9 Å apart. Only some starts reach its moments, and DFT often gives such a metal moments that the real one lacks, so this one's may not be real.", "This is the lowest state found from eight collinear starts. The list's distances and energies, per magnetic atom, are from rougher runs with fewer k-points, on the structure relaxed from parallel spins. With the two compared states relaxed and with the full k-points, this state lies 3.3 meV per magnetic atom below the state without moments. The atoms that count as magnetic here are half of the Zn."]}}